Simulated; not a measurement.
{"formula": "RuCuAl", "space_group": "Cmmm", "property": "orbital make-up of the electronic states", "method": {"name": "r²SCAN, with Löwdin's projections of the states", "program": "our DFT code", "known_error": "In our tests on 61 crystals, our DFT code and VASP agreed within 0.05 eV on a centre and 1 point on a share nine times in ten, but another choice of orbitals often changes a share by 10 to 60% of itself, and typically moves a centre by 0.1 eV, or by 0.3 for an early metal's d and 0.7 for a metal's p."}, "notes": ["Our DFT code projects the states on free atoms' orbitals, made orthogonal by Löwdin's method, and our own script averages over energy, so counts and shares are approximate.", "A shell's centre is the mean energy of the middle 80% of its filled states, over all its element's atoms, and its marks are the means around their 10% and 90% points. Its count includes its share of the bonds, so a formally empty shell has one too.", "Energies are from the Fermi level, and states are counted down to −12 eV, or −17 for Al 3p. A shell may have gaps between its marks, so its centre is a mean and needn't be a level. Weight in a distant band can pull a mark far out, and the centre too.", "Densities of states are of both spins, and are converged to about 5%, except beside narrow peaks and in dips. Those at the Fermi level are averaged over about 0.1 eV, so beside a steep edge they take in its tail.", "The rest of the states lies in shells that aren't named, such as most elements' outer s, or in no orbital, as between the atoms. Most metals' empty p shells aren't projected on, so their neighbours' counts and shares take in part of that weight."], "values": {"filled_shells": {"Ru 4d": {"electrons_per_atom": 7.7, "centre_eV": -2.38, "lower_mark_eV": -5.0, "upper_mark_eV": -0.6}, "Cu 3d": {"electrons_per_atom": 9.7, "centre_eV": -3.01, "lower_mark_eV": -4.4, "upper_mark_eV": -1.5}, "Al 3p": {"electrons_per_atom": 2.1, "centre_eV": -3.97, "lower_mark_eV": -7.2, "upper_mark_eV": -1.0}}, "states_at_the_fermi_level_per_eV_per_atom": 0.42, "mean_states_per_eV_per_atom_in_ranges_from_the_fermi_level": {"−1.5 to 0 eV": 0.91, "−0.3 to 0 eV": 0.44, "0 to 0.3 eV": 0.47, "0 to 1.5 eV": 0.32}, "shares_at_the_fermi_level_percent": {"Ru 4d": 66, "Cu 3d": 14, "Al 3p": 10, "the rest": 9}, "states_at_the_fermi_level_per_eV_per_atom_of_its_element": {"Ru 4d": 0.84, "Cu 3d": 0.18, "Al 3p": 0.13}}, "structure": {"cell": {"a": 4, "b": 12.469, "c": 3.089}, "sites": [["Ru", "4i", 0, 0.3401, 0], ["Cu", "2a", 0, 0, 0], ["Cu", "2c", 0.5, 0, 0.5], ["Al", "4j", 0, 0.1707, 0.5]], "relaxed_in": "r²SCAN", "starting_structure": "a calculated one from the Alexandria database"}, "ground_state": {"method": "r²SCAN", "program": "our DFT code", "energy_above_hull_meV_per_atom": 90, "magnetic_order": "none"}, "notes_on_the_results": {"notes": ["Within 1.5 eV of the Fermi level the density of states, per eV and atom and averaged over about 0.1 eV, is highest (1.51) at the lower end of that range. Within 1.5 eV of the Fermi level it is lowest (0.17) at +0.80 eV."]}, "run_times": {"this_property": ["Our DFT code, r²SCAN single point with density of states (6 atoms, 972 k-points, 6,069-point k-mesh for the density of states): 16 s on 16 vCPUs (AMD EPYC)."]}}